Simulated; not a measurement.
{"formula": "Ba2LuInSe5", "space_group": "Cmc2_1", "property": "dielectric response", "method": {"name": "r²SCAN perturbation theory for the field, and r²SCAN+rVV10 finite displacements for the vibrations, at 0 K", "program": "dft", "known_error": "In our tests against measurements, in r²SCAN, electronic permittivities of main-group and closed-shell compounds were typically 4% too high (65 crystals), and static ones under 20 were 4% off (85, mostly measured at room temperature)."}, "notes": ["The indices and the reflectance, at normal incidence, hold well below the gap and above the vibrations, and the polarisability is by Clausius and Mossotti's relation. A single permittivity is a mean over directions, and the single index and the reflectance follow from the mean electronic permittivity. The principal indices are listed lowest first, and the birefringence is their spread.", "Tensors have x along a and y in the plane of a and b, and a Born tensor is that of the atom at its site's listed position, with a row for each direction of the field. An element's sites are numbered in the structure's order.", "The listed frequencies are harmonic, at Γ and transverse, with each degenerate set given once. Stability away from Γ wasn't calculated.", "The static permittivity is for a cell that keeps its shape, so it leaves out any part from a piezoelectric strain.", "The remaining notes are on the crystal's structure and ground state.", "The gap in r²SCAN+rVV10 is typically 20 to 30% too narrow, by our tests."], "values": {"static_permittivity": 13.0, "electronic_permittivity": 6.1, "ionic_permittivity": 6.93, "refractive_index": 2.47, "principal_refractive_indices": [2.43, 2.46, 2.522], "birefringence": 0.092, "reflectance_below_the_gap": 0.18, "electronic_polarisability_Å3_per_formula_unit": 39.6, "static_permittivity_tensor": [[13.7, 0, 0], [0, 12.9, 0], [0, 0, 12.5]], "electronic_permittivity_tensor": [[6.36, 0, 0], [0, 5.9, 0], [0, 0, 6.05]], "born_charges_e": [{"site": "Ba1", "mean": 2.67, "tensor": [[2.45, 0, 0], [0, 2.68, 0.43], [0, 0.37, 2.88]]}, {"site": "Ba2", "mean": 2.78, "tensor": [[2.65, 0, 0], [0, 2.75, -0.42], [0, 0, 2.95]]}, {"site": "Lu", "mean": 3.42, "tensor": [[4.34, 0, 0], [0, 3.4, -0.16], [0, -0.2, 2.51]]}, {"site": "In", "mean": 2.74, "tensor": [[2.97, 0, 0], [0, 2.8, 0.2], [0, 0.29, 2.44]]}, {"site": "Se1", "mean": -2.06, "tensor": [[-2.64, 0, 0], [0, -2.0, -0.07], [0, 0.11, -1.55]]}, {"site": "Se2", "mean": -2.56, "tensor": [[-3.28, 0, 0], [0, -1.83, 0], [0, 0.02, -2.57]]}, {"site": "Se3", "mean": -2.4, "tensor": [[-2.55, 0, 0], [0, -2.47, 0.04], [0, -0.07, -2.17]]}, {"site": "Se4", "mean": -2.48, "tensor": [[-2.11, 0, 0], [0, -2.9, -0.03], [0, -0.09, -2.42]]}, {"site": "Se5", "mean": -2.11, "tensor": [[-1.85, 0, 0], [0, -2.41, 0.07], [0, 0.06, -2.07]]}], "infrared_active_frequencies_cm-1": [37, 43, 47, 57, 59, 60, 62, 65, 67, 71, 78, 78, 79, 88, 98, 103, 104, 107, 108, 115, 118, 121, 122, 124, 134, 136, 138, 143, 143, 153, 156, 160, 171, 173, 175, 175, 179, 183, 190, 202, 240, 251], "permittivity_that_each_adds": [0.25, 0.01, 0.01, 0.01, 0.03, 0.1, 0.0, 0.01, 0.33, 0.17, 0.31, 0.19, 0.0, 0.06, 0.16, 0.01, 0.48, 0.2, 0.28, 0.01, 0.15, 0.0, 0.14, 0.71, 0.47, 0.57, 0.18, 0.77, 0.56, 0.03, 0.04, 0.08, 0.03, 0.15, 0.0, 0.0, 0.01, 0.05, 0.06, 0.19, 0.11, 0.01], "other_optical_frequencies_cm-1": [42, 55, 63, 66, 104, 116, 119, 144, 202], "highest_polar_longitudinal_frequency_cm-1": 252}, "structure": {"cell": {"a": 4.232, "b": 18.725, "c": 13.304}, "sites": [["Ba", "4a", 0, 0.1179, 0], ["Ba", "4a", 0, 0.1337, 0.3692], ["Lu", "4a", 0, 0.211, 0.664], ["In", "4a", 0, 0.4477, 0.2447], ["Se", "4a", 0, 0.052, 0.6304], ["Se", "4a", 0, 0.291, 0.0274], ["Se", "4a", 0, 0.3116, 0.31], ["Se", "4a", 0, 0.3547, 0.6816], ["Se", "4a", 0, 0.4949, 0.9159]], "relaxed_in": "r²SCAN+rVV10", "starting_structure": "a calculated one from the Open Quantum Materials Database"}, "ground_state": {"method": "r²SCAN+rVV10", "program": "dft", "energy_above_hull_meV_per_atom": 0, "magnetic_order": "none"}, "notes_on_the_results": {"notes": ["Of the 6.93 that the ions add to the mean permittivity, 0.77 comes from the vibration at 143 cm⁻¹ (kinetic energy 84% Se and 11% Lu), 0.71 from that at 124 cm⁻¹ (68% Se and 31% Ba) and 0.57 from that at 136 cm⁻¹ (65% Se and 31% Lu). The lowest vibration that adds 0.1 or more is at 37 cm⁻¹ (45% Se, 26% Lu, 17% Ba and 12% In), and adds 0.25. The polar vibrations' mean frequency, weighted by what each adds and taken over inverse squares, is 96 cm⁻¹.", "The lowest optical vibration's kinetic energy is 45% Se, 26% Lu, 17% Ba and 12% In, and the highest one's 50% Se and 49% In."]}, "run_times": {"this_property": ["r²SCAN+rVV10 finite-difference Γ-point phonons with their ground state (18 atoms, 40 k-points): 9.1 min on 16 vCPUs (Intel Xeon).", "r²SCAN DFPT permittivity and Born charges with their ground state (18 atoms, 40 k-points, further k-points of its own for the field's response): 2.2 min on 16 vCPUs (Intel Xeon).", "Together these used 3.0 vCPU-hours."]}}